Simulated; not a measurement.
{"film": "organosilicate glass (SiCOH) with one methyl group to each Si", "guest": "Ir", "charge": "+1", "method": "Plane-wave PAW DFT in our DFT code, at Γ, in fixed periodic cells with one added atom of the guest. Many starts were proposed by a learned potential, and r²SCAN found every structure here, with a cutoff of 330 eV, coarse grids and a held total spin. Energies are single points at those structures, with a free spin and the program's search for lower electronic states, in r²SCAN, r²SCAN+rVV10 and PBEsol at 570 eV, and in HSE06 and DD-PBE0 at 510 eV. (The cutoffs are smooth, and the program's warnings quote their upper ends, 10% higher.) Another method may prefer another site, spin or path than r²SCAN's. DD-PBE0 is PBE0 with 1/ε∞ of exact exchange, here 0.47. A full shell with a wide gap was tested for a magnetic state only in r²SCAN. There is no spin–orbit coupling, and no thermal or zero-point term. A cell's highest filled and lowest empty Kohn–Sham levels are given where they lie at the guest, shifted for its images, which can put them outside the gap.", "cells": "The film is modelled by 5 periodic cells, with no surface, which were chosen from 12 for a low energy and a wide gap. Each was built from chosen groups, with no dangling bond, by Wooten, Winer and Weaire's bond switching on our own rough springs, at a chosen 1.3 g/cm³, so its chemistry is assumed, and a deposited film has more defects. The learned potential PET-MAD-S 1.6 then relaxed each, with or without a brief anneal, and kept whichever of 70 or more local disturbances lowered it, and r²SCAN+rVV10 relaxed it to zero stress. This record uses 3 of them.", "check_against_measurements": "This film and charge haven't been checked. In the method's main check, which it missed, singly charged ions' barriers in SiO₂ and As₂Se₃ were about a quarter too low. Six looser comparisons were from 56% too low to 31% too high, and four disputed or doubtful measurements were missed by factors of 2 to 9.", "known_errors": "Cells' barriers scatter by a median 21% of their mean. A missed chain leaves a barrier too high, and a missed site too low. Searched twice as hard from another seed, 11 barriers under 2.8 eV moved by a mean of 7% (37% at worst). Higher ones are usually too high: 11 moved by a mean of 12% (39% at worst), mostly downwards. The RPA, at r²SCAN's structures, differed from 113 full shells' barriers by a mean of 4%, and VASP's r²SCAN from 14 barriers by 1%. In cells four times as large, 9 barriers at charge +1 moved by a mean of 1.4%, and 3 other saddles weren't found again. Real films have rarer and deeper traps, and other defects, than a few small cells do.", "film_alone": {"atoms_in_a_cell": {"Si": 22, "C": 22, "O": 33, "H": 66}, "density_g_per_cm3": 1.5, "r²SCAN_permittivity_at_Γ_as_a_median_of_three_cells": {"static": 3.07, "optical": 2.14}, "gap_at_Γ_eV": {"r²SCAN": 6.06, "r²SCAN+rVV10": 5.91, "PBEsol": 5.47, "HSE06": 6.88, "DD-PBE0": 9.55}}, "definitions": "A cell's barrier is the highest top on the lowest chain of hops found that takes the guest from its lowest site to a site at least 10 Å away, and counts from the lowest site. The search, in r²SCAN, pulled the guest from the low sites in many directions, ran elastic bands between some of them, converged the saddles that mattered, and relaxed to both sides of each. The other methods were run only at the first site and r²SCAN's one or two highest tops, so they can miss their own highest. It's that atom's own barrier, with no field and no other defect. The charge is the whole cell's, and the barrier has no correction for its images. The film's strain energy is that of its atoms as they stand, with the guest taken away, over the untouched film. Its lasting change compares the last site with the first, each emptied and relaxed. Two of the film's atoms count as bonded up to 0.33 Å over their covalent radii's sum, unless both are Si, Ge, B or P and they share two or more N, O or C neighbours. A bond is listed as broken or made only if their distance also changes by over 0.5 Å, and a metal's contacts with metals, Si or Ge aren't listed.", "this_charge's_mean_energy_over_the_stablest_at_mid-gap_eV": {"r²SCAN": 0.64, "HSE06": 0.42}, "mean_barrier_eV": {"r²SCAN": 2.64, "r²SCAN+rVV10": 2.64, "PBEsol": 2.6, "HSE06": 2.64, "DD-PBE0": 2.76}, "methods_spread_percent_of_r²SCAN's": 6, "methods_agree_on_the_cells'_order": true, "rates": {"about": "log₁₀ of the rate a second of such a move, from each method's mean barrier, with an assumed prefactor of 10¹³ a second, no field, and the film and the charge unchanged. An error of 0.2 eV is 1.5 powers of ten at 400 °C.", "100 °C": {"r²SCAN": -22.7, "r²SCAN+rVV10": -22.7, "PBEsol": -22.1, "HSE06": -22.7, "DD-PBE0": -24.3, "r²SCAN's_slowest_and_fastest_cells": [-28.7, -13.6]}, "400 °C": {"r²SCAN": -6.8, "r²SCAN+rVV10": -6.8, "PBEsol": -6.5, "HSE06": -6.8, "DD-PBE0": -7.7, "r²SCAN's_slowest_and_fastest_cells": [-10.1, -1.7]}}, "by_cell": {"cell 1": {"search": "191 pulls (49 of them drawing together atoms of the film that had lost a bond) and 12 bands met 209 sites and 11 converged saddles, in 13,913 force calls, of which the last 8,579 gained little or nothing.", "barrier_eV": {"r²SCAN": 3.09, "r²SCAN+rVV10": 3.09, "PBEsol": 3.23, "HSE06": 3.33, "DD-PBE0": 3.59}, "r²SCAN": {"lowest_site": {"film's_bonds_changed": {"broken": {"Si–C": 1}}, "neighbours_Å": "H 1.66, C 2.04, O 2.15, Si 2.28, O 2.49", "guest's_Bader_charge_e": 0.01, "cell's_moment_μB": 0, "highest_filled_level": {"over_the_film's_valence_edge_eV": -0.25, "share_on_the_guest": 0.64}, "lowest_empty_level": {"over_the_film's_valence_edge_eV": 3.61, "share_on_the_guest": 0.46}, "film's_strain_energy_eV": 6.08, "atoms_within_3.6_Å_of_the_guest_xyz": "H 0.17 1.24 -1.09; C 2.00 0.30 -0.28; O 0.55 -1.77 1.10; C -0.89 1.86 -0.88; Si -0.15 -1.31 -1.86; O -2.36 0.23 0.75; H 2.21 1.34 -0.01; H 2.55 -0.35 0.40; H 2.36 0.13 -1.30; H -0.62 2.69 -0.23; Si -2.61 1.24 -0.54; H -0.82 2.20 -1.92; O 0.93 0.03 2.89; O 0.12 -2.80 -1.26; Si 0.91 -3.11 0.11; Si 0.80 -1.58 2.77; O 0.98 -1.05 -2.99; O -1.57 -1.30 -2.63"}, "highest_top": {"distance_from_the_lowest_site_Å": 6.0, "film's_bonds_changed_since_then": {"broken": {"C–H": 2}, "made": {"Si–H": 1}}, "neighbours_Å": "H 1.53, C 1.82, O 2.29, C 2.40, O 2.52, O 2.53", "guest's_Bader_charge_e": 0.7, "cell's_moment_μB": 0, "highest_filled_level": {"over_the_film's_valence_edge_eV": 0.02, "share_on_the_guest": 0.67}, "lowest_empty_level": {"over_the_film's_valence_edge_eV": 2.86, "share_on_the_guest": 0.44}, "film's_strain_energy_eV": 10.85, "atoms_within_3.6_Å_of_the_guest_xyz": "H -0.61 -0.73 1.20; C -1.52 -0.39 -0.92; O 1.16 1.83 0.73; C -1.70 1.46 0.84; H -1.50 -0.22 -2.01; O 1.81 -1.64 0.58; O 1.34 1.20 -1.78; H -2.50 -0.62 -0.51; H -1.03 2.19 1.28; H -2.07 1.92 -0.08; O 1.26 -1.19 -2.51; Si 1.68 2.43 -0.74; H -1.29 -2.84 0.88; O 2.26 0.17 2.40; Si 1.07 -3.13 0.34; Si 1.72 1.69 2.30; Si 2.04 0.17 -2.87; O 0.66 -3.30 -1.22"}, "hops": [{"top_eV": 0.55, "neighbours_at_the_top_Å": "C 2.03, H 2.06, O 2.09, H 2.22, Si 2.28, O 2.63", "next_site_eV": 0.0, "neighbours_there_Å": "H 1.66, C 2.05, O 2.15, Si 2.28, O 2.49", "guest_moves_Å": 0.0, "film's_largest_move_Å": 1.9, "lesser_sites_passed": 1}, {"top_eV": 1.1, "neighbours_at_the_top_Å": "C 1.95, O 1.99, Si 2.28", "next_site_eV": 0.51, "neighbours_there_Å": "H 1.53, C 1.81, O 2.25, Si 2.35, O 2.40", "guest_moves_Å": 1.2, "film's_largest_move_Å": 3.3, "lesser_sites_passed": 1}, {"top_eV": 1.8, "neighbours_at_the_top_Å": "H 1.57, H 1.72, C 1.82, O 2.30", "next_site_eV": 1.04, "neighbours_there_Å": "H 1.55, C 1.81, H 1.86, C 2.07, O 2.27, O 2.59", "guest_moves_Å": 0.7, "film's_largest_move_Å": 1.8}, {"top_eV": 2.49, "top_is": "the highest point of a pull or a band, as no saddle converged", "neighbours_at_the_top_Å": "H 1.54, C 1.81, C 2.03, H 2.04", "next_site_eV": 1.62, "neighbours_there_Å": "H 1.56, C 1.80, C 2.06, H 2.19, O 2.21", "guest_moves_Å": 3.8, "film's_largest_move_Å": 4.5, "lesser_sites_passed": 3}, {"top_eV": 3.09, "top_is": "the highest point of a pull or a band, as no saddle converged", "neighbours_at_the_top_Å": "H 1.53, C 1.82, O 2.29, C 2.40, O 2.52, O 2.53", "next_site_eV": 0.82, "neighbours_there_Å": "H 1.52, H 1.53, C 2.07, C 2.12, O 2.26, O 2.38, O 2.48", "guest_moves_Å": 1.0, "film's_largest_move_Å": 3.3, "lesser_sites_passed": 1}, {"top_eV": 2.99, "top_is": "the highest point of a pull or a band, as no saddle converged", "neighbours_at_the_top_Å": "H 1.52, H 1.54, H 1.56, C 2.07, H 2.09, H 2.10, O 2.21", "next_site_eV": 2.45, "neighbours_there_Å": "H 1.54, H 1.57, H 1.59, H 2.01, C 2.09, O 2.16, O 2.52", "guest_moves_Å": 4.8, "film's_largest_move_Å": 5.8, "lesser_sites_passed": 5}], "film's_bonds_changed_at_the_end": {"broken": {"C–H": 4}, "made": {"Si–H": 1, "C–C": 1}}, "lasting_change_in_the_film_eV": 2.49}}, "cell 2": {"search": "730 pulls (290 of them drawing together atoms of the film that had lost a bond) and 19 bands met 547 sites and 55 converged saddles, in 44,221 force calls, of which the last 7,635 gained little or nothing.", "barrier_eV": {"r²SCAN": 1.97, "r²SCAN+rVV10": 1.95, "PBEsol": 1.7, "HSE06": 2.07, "DD-PBE0": 2.25}, "r²SCAN": {"lowest_site": {"film's_bonds_changed": {"broken": {"Si–C": 1, "C–H": 1}}, "neighbours_Å": "H 1.53, C 2.00, C 2.04, Si 2.33, O 2.42", "guest's_Bader_charge_e": 0.07, "cell's_moment_μB": 0, "highest_filled_level": {"over_the_film's_valence_edge_eV": -0.82, "share_on_the_guest": 0.65}, "lowest_empty_level": {"over_the_film's_valence_edge_eV": 2.23, "share_on_the_guest": 0.41}, "film's_strain_energy_eV": 7.67, "atoms_within_3.6_Å_of_the_guest_xyz": "H -1.01 -0.61 0.98; C 1.11 -1.44 0.81; C -1.56 -0.64 -1.16; Si -0.74 1.40 1.71; O 1.66 0.78 -1.58; H 1.89 -0.84 1.30; H -2.16 0.28 -1.26; H 1.53 -2.02 -0.01; H 0.61 -2.08 1.54; H -2.19 -1.38 -0.67; H -0.74 2.46 -1.28; O 0.66 2.17 1.95; O -1.81 2.28 0.90; Si -0.90 -1.20 -2.81; Si 0.75 1.33 -2.91; O -0.05 0.03 -3.45; O -1.32 0.88 3.12; C -0.39 2.64 -2.30; O 0.08 -2.45 -2.55"}, "highest_top": {"distance_from_the_lowest_site_Å": 5.4, "film's_bonds_changed_since_then": {"broken": {"Si–C": 1, "C–H": 3}, "made": {"Si–C": 1, "C–H": 2}}, "neighbours_Å": "H 1.54, H 1.58, C 1.88, C 2.15, Si 2.42, O 2.51", "guest's_Bader_charge_e": 0.18, "cell's_moment_μB": 0, "lowest_empty_level": {"over_the_film's_valence_edge_eV": 1.56, "share_on_the_guest": 0.28}, "film's_strain_energy_eV": 11.99, "atoms_within_3.6_Å_of_the_guest_xyz": "H 0.94 -0.52 1.10; H -0.38 0.63 1.39; C 0.33 -1.70 -0.73; C 0.84 1.93 0.47; Si -2.01 -1.20 0.62; H 1.37 1.94 -0.50; H 1.02 -1.64 -1.59; O -1.77 0.76 -1.61; H 0.06 2.69 0.36; H 0.21 -2.72 -0.39; H 2.77 -0.21 -0.35; O -3.06 0.04 0.52; Si -3.13 1.14 -0.71; H 2.82 -1.93 0.11; O -2.47 -2.37 -0.41; C -1.83 -1.83 2.34; H -1.55 -1.04 3.03; C 3.41 -1.09 -0.25"}, "hops": [{"top_eV": 1.13, "neighbours_at_the_top_Å": "H 2.00, H 2.06, C 2.09, O 2.16, Si 2.36", "next_site_eV": 0.0, "neighbours_there_Å": "H 1.53, C 1.99, C 2.04, Si 2.33, O 2.43", "guest_moves_Å": 0.0, "film's_largest_move_Å": 3.1}, {"top_eV": 1.81, "neighbours_at_the_top_Å": "C 2.03, H 2.13, C 2.17, Si 2.31, O 2.55, O 2.56, Si 2.69, Si 2.75", "next_site_eV": 0.7, "neighbours_there_Å": "H 1.53, H 1.53, C 1.99, C 2.01, H 2.25", "guest_moves_Å": 4.2, "film's_largest_move_Å": 3.5, "lesser_sites_passed": 10}, {"top_eV": 1.97, "neighbours_at_the_top_Å": "H 1.54, H 1.58, C 1.88, C 2.15, Si 2.42, O 2.51", "next_site_eV": 0.38, "neighbours_there_Å": "H 1.56, C 1.80, O 2.16, Si 2.30", "guest_moves_Å": 2.5, "film's_largest_move_Å": 2.2, "lesser_sites_passed": 2}, {"top_eV": 1.49, "neighbours_at_the_top_Å": "H 1.52, H 1.59, C 1.88, O 2.27, Si 2.57", "next_site_eV": 0.24, "neighbours_there_Å": "H 1.52, H 1.54, C 2.05, C 2.08, H 2.21, O 2.31, O 2.39", "guest_moves_Å": 2.0, "film's_largest_move_Å": 3.1, "lesser_sites_passed": 2}, {"top_eV": 1.64, "top_is": "the highest point of a pull or a band, as no saddle converged", "neighbours_at_the_top_Å": "H 1.51, H 1.52, C 2.04, C 2.10, O 2.27, O 2.51, O 2.61", "next_site_eV": 0.69, "neighbours_there_Å": "H 1.53, H 1.54, C 2.05, C 2.05, O 2.24, O 2.30, O 2.49", "guest_moves_Å": 2.1, "film's_largest_move_Å": 4.5, "lesser_sites_passed": 5}, {"top_eV": 1.72, "top_is": "the highest point of a pull or a band, as no saddle converged", "neighbours_at_the_top_Å": "H 1.54, H 1.54, C 2.02, C 2.04, O 2.23", "next_site_eV": 1.33, "neighbours_there_Å": "H 1.58, H 1.58, H 1.99, C 2.05, C 2.09, O 2.13, H 2.22", "guest_moves_Å": 2.4, "film's_largest_move_Å": 3.8}], "film's_bonds_changed_at_the_end": {"broken": {"C–H": 5}, "made": {"Si–C": 1, "C–H": 4}}, "lasting_change_in_the_film_eV": 1.43}}, "cell 3": {"search": "495 pulls (185 of them drawing together atoms of the film that had lost a bond) and 20 bands met 413 sites and 17 converged saddles, in 29,960 force calls, of which the last 8,539 gained little or nothing.", "barrier_eV": {"r²SCAN": 2.86, "r²SCAN+rVV10": 2.87, "PBEsol": 2.86, "HSE06": 2.52, "DD-PBE0": 2.44}, "r²SCAN": {"lowest_site": {"film's_bonds_changed": {"broken": {"Si–C": 1, "C–H": 1}}, "neighbours_Å": "H 1.56, C 1.81, O 2.25, O 2.27, Si 2.28", "guest's_Bader_charge_e": 0.06, "cell's_moment_μB": 0, "highest_filled_level": {"over_the_film's_valence_edge_eV": -0.75, "share_on_the_guest": 0.67}, "lowest_empty_level": {"over_the_film's_valence_edge_eV": 2.39, "share_on_the_guest": 0.31}, "film's_strain_energy_eV": 9.07, "atoms_within_3.6_Å_of_the_guest_xyz": "H 0.92 -0.15 -1.25; C -1.41 -0.23 -1.12; O -0.80 0.18 2.10; O 1.91 0.43 1.16; Si 0.30 -2.17 0.61; H -1.86 0.66 -1.58; H -1.88 -1.17 -1.41; O -1.00 -2.40 1.59; O 1.65 -2.13 1.53; H 1.21 2.82 -0.82; Si 1.96 2.08 1.41; O 0.55 2.42 2.14; Si -1.57 -1.26 2.60; Si -0.79 1.73 2.76; Si 2.55 -0.86 2.03; O 0.45 -3.36 -0.46"}, "highest_top": {"distance_from_the_lowest_site_Å": 0.8, "film's_bonds_changed_since_then": {"made": {"Si–C": 1, "C–H": 1}}, "neighbours_Å": "H 1.94, O 2.03, O 2.11", "guest's_Bader_charge_e": 0.47, "cell's_moment_μB": 0.0, "guest's_Hirshfeld_moment_μB": 0.01, "highest_filled_level": {"over_the_film's_valence_edge_eV": 0.42, "share_on_the_guest": 0.69}, "lowest_empty_level": {"over_the_film's_valence_edge_eV": 1.88, "share_on_the_guest": 0.7}, "film's_strain_energy_eV": 1.57, "atoms_within_3.6_Å_of_the_guest_xyz": "H -1.11 -0.81 -1.37; O -0.89 -0.30 1.80; O 0.74 1.44 1.35; C -0.44 -1.69 -1.34; Si 0.50 -2.68 -0.01; Si -0.54 1.24 2.41; H 0.19 -1.65 -2.24; Si 2.39 1.59 0.97; O 2.97 0.12 0.68; H -1.27 -2.39 -1.47; O 2.01 -2.34 0.44; O -0.46 -2.84 1.30; H 1.67 2.41 -1.23; Si -1.35 -1.89 2.25; H -2.17 2.50 1.09; Si 2.94 -1.37 1.36"}, "hops": [{"top_eV": 2.86, "top_is": "the highest point of a pull or a band, as no saddle converged", "neighbours_at_the_top_Å": "H 1.94, O 2.03, O 2.11", "next_site_eV": 0.03, "neighbours_there_Å": "H 1.57, C 1.81, O 2.21, Si 2.27, O 2.32", "guest_moves_Å": 0.2, "film's_largest_move_Å": 3.4, "lesser_sites_passed": 3}, {"top_eV": 2.66, "top_is": "the highest point of a pull or a band, as no saddle converged", "neighbours_at_the_top_Å": "H 1.52, O 2.02, C 2.05, O 2.25, Si 2.50, C 2.54", "next_site_eV": 0.82, "neighbours_there_Å": "H 1.53, H 1.72, H 1.98, C 2.04, O 2.12", "guest_moves_Å": 3.4, "film's_largest_move_Å": 5.5, "lesser_sites_passed": 8}, {"top_eV": 2.59, "top_is": "the highest point of a pull or a band, as no saddle converged", "neighbours_at_the_top_Å": "H 1.51, H 1.52, C 1.95, C 2.41", "next_site_eV": 0.94, "neighbours_there_Å": "H 1.53, H 1.87, H 2.04, C 2.10, C 2.11, Si 2.39", "guest_moves_Å": 1.3, "film's_largest_move_Å": 3.8, "lesser_sites_passed": 2}, {"top_eV": 2.66, "top_is": "the highest point of a pull or a band, as no saddle converged", "neighbours_at_the_top_Å": "H 1.52, H 2.01, C 2.15, C 2.34, O 2.38, Si 2.39", "next_site_eV": 0.95, "neighbours_there_Å": "H 1.54, H 2.02, C 2.03, C 2.10, Si 2.39, O 2.45", "guest_moves_Å": 4.2, "film's_largest_move_Å": 4.7, "lesser_sites_passed": 3}, {"top_eV": 2.51, "neighbours_at_the_top_Å": "H 1.57, H 1.67, H 1.97, H 2.13, O 2.16", "next_site_eV": 0.7, "neighbours_there_Å": "H 1.52, H 1.52, C 2.04, C 2.07, O 2.37, O 2.42", "guest_moves_Å": 1.0, "film's_largest_move_Å": 4.3, "lesser_sites_passed": 4}, {"top_eV": 2.34, "top_is": "the highest point of a pull or a band, as no saddle converged", "neighbours_at_the_top_Å": "H 1.52, H 1.54, O 2.00, C 2.06, O 2.45", "next_site_eV": 0.78, "neighbours_there_Å": "H 1.54, H 1.54, C 2.06, C 2.10, O 2.29, O 2.36, O 2.53", "guest_moves_Å": 2.2, "film's_largest_move_Å": 2.5, "lesser_sites_passed": 3}], "film's_bonds_changed_at_the_end": {"broken": {"C–H": 5}, "made": {"Si–C": 1, "C–H": 4}}, "lasting_change_in_the_film_eV": 1.79}}}, "doubts": ["Some of these results are doubtful; see the notes after them."], "notes_on_the_results": {"doubts": ["The highest top in cell 1 is the highest point of a pull or a band, as no saddle converged, so it's rough.", "In cell 1 the guest leaves the film damaged, so a lower way probably exists, which may be a collective one.", "In cell 2 the guest leaves the film damaged, so a lower way probably exists, which may be a collective one.", "The highest top in cell 3 is the highest point of a pull or a band, as no saddle converged, so it's rough.", "In cell 3 the guest leaves the film damaged, so a lower way probably exists, which may be a collective one."]}, "run_times": ["further relaxations at one charge, in r²SCAN at the searches' cutoff, in our DFT code, 3 runs (144 atoms): 137 to 165 s each on one H100.", "a stretch of the search for hops, in r²SCAN at the searches' cutoff, in our DFT code, 7 runs (144 atoms): 361 to 3,402 s each on one H100.", "searches for saddles and their ends with a learned potential, and not DFT, 6 runs (144 atoms): 1,078 to 1,842 s each on one shared H100.", "single points in r²SCAN, with the search for lower states, in our DFT code, 12 runs (143 to 144 atoms): 47 to 1,268 s each on 8 vCPUs (AMD EPYC 9755, Intel Xeon).", "single points in r²SCAN, then r²SCAN+rVV10, then PBEsol, with the search for lower states, in our DFT code, 9 runs (144 atoms): 150 to 476 s each on 8 vCPUs (AMD EPYC, AMD EPYC 9755, Intel Xeon).", "single points in HSE06, then DD-PBE0, with the search for lower states, in our DFT code, 9 runs (144 atoms): 29 to 71 s each on one H100.", "relaxations of the film with the guest taken out, in r²SCAN at the searches' cutoff, in our DFT code, 3 runs (143 atoms): 609 to 1,472 s each on 4 vCPUs (AMD EPYC 9755, Intel Xeon).", "bands that could complete a lower chain, in r²SCAN at the searches' cutoff, in our DFT code (144 atoms): 112 s on one H100."]}